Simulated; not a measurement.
{"formula": "SrCrF5", "space_group": "C2/c", "property": "orbital make-up of the electronic states", "method": {"name": "r²SCAN+U (U = 1 eV on Cr), with Löwdin's projections of the states", "program": "our DFT code", "known_error": "In our tests on eleven compounds of Cr to Ni, VASP's U, which acts on other orbitals than our DFT code's, gave the d states 1 to 9 points more of the valence edge, in one made the lowest empty state another band's, and moved the d states' centre up by up to 0.4 eV and the anion's p down by up to 0.6 in the five where those were compared, while another choice of orbitals often changes a share by 10 to 60% of itself."}, "notes": ["Our DFT code projects the states on free atoms' orbitals, made orthogonal by Löwdin's method, and our own script averages over energy, so counts and shares are approximate.", "A shell's centre is the mean energy of the middle 80% of its filled states, over all its element's atoms, and its marks are the means around their 10% and 90% points. Its count includes its share of the bonds, so a formally empty shell has one too.", "What a shell has below the lowest energy that is counted, as in the 2s bands of N, O and F, is left out, so its count can be short.", "Energies are from the valence-band top, and states are counted down to −12 eV. A shell may have gaps between its marks, so its centre is a mean and needn't be a level. Weight in a distant band can pull a mark far out, and the centre too.", "The U lowers the filled states of the shell that it acts on and raises the empty ones, so these figures depend on its size.", "The shares of the highest filled and the lowest empty state are means over any states that are degenerate with them. Those within 0.3 eV can differ, since a flatter band nearby can outweigh that state.", "The rest of the states lies in shells that aren't named, such as most elements' outer s, or in no orbital, as between the atoms. Most metals' empty p shells aren't projected on, so their neighbours' counts and shares take in part of that weight.", "The empty d shell of Sr is projected on for the shares, and not for the counts.", "The d shell of Sr is wide enough to take in part of the neighbours' states, so its weight in the filled states can be too high.", "The remaining notes are on the crystal's structure and ground state.", "In our tests on five chlorides and bromides, the gap in r²SCAN with a U was up to 1.5 eV too narrow. We have tested no fluoride, whose gap may be several eV too narrow.", "r²SCAN+U can choose the wrong magnetic order, or give one to a crystal that really has none."], "caution": "The crystal's structure or ground state is in some doubt; see the notes after the results.", "values": {"filled_shells": {"Cr 3d": {"electrons_per_atom": 3.8, "centre_eV": -2.18, "lower_mark_eV": -5.0, "upper_mark_eV": -0.1}, "F 2p": {"electrons_per_atom": 5.7, "centre_eV": -3.54, "lower_mark_eV": -5.1, "upper_mark_eV": -2.2}}, "shares_within_0.3_eV_of_the_valence_band_top_percent": {"Cr 3d": 65, "F 2p": 31, "Sr 4d": 1, "the rest": 3}, "shares_within_0.3_eV_of_the_conduction_band_bottom_percent": {"Cr 3d": 80, "F 2p": 11, "Sr 4d": 1, "the rest": 9}, "shares_of_the_highest_filled_state_percent": {"Cr 3d": 64, "F 2p": 33, "the rest": 3}, "shares_of_the_lowest_empty_state_percent": {"Cr 3d": 82, "F 2p": 8, "Sr 4d": 1, "the rest": 10}}, "structure": {"cell": {"a": 9.302, "b": 6.72, "c": 7.722, "beta": 114.58}, "sites": [["Sr", "4e", 0, 0.453, 0.25], ["Cr", "4a", 0, 0, 0], ["F", "4e", 0, 0.0628, 0.25], ["F", "8f", 0.0115, 0.282, -0.0281], ["F", "8f", 0.2209, 0.0191, 0.6128]], "relaxed_in": "r²SCAN+U (U = 1 eV on Cr)", "starting_structure": "a calculated one from the Open Quantum Materials Database"}, "ground_state": {"method": "r²SCAN+U", "program": "our DFT code", "energy_above_hull_meV_per_atom": 25, "magnetic_order": "antiferromagnetic"}, "notes_on_the_results": {"notes": ["The remaining notes are on the crystal's structure and ground state.", "The crystal's relaxation moved far from the starting structure.", "The crystal lies 25 meV per atom above another structure of this formula, one built by analogy with a form of BaCrF₅, in space group P2_12_12_1.", "In rougher runs, whose k-points may differ, another magnetic order lies only 2.7 meV per Cr above the one that is given, and has a gap in r²SCAN+U that is about 0.4 eV narrower."]}, "run_times": {"this_property": ["Our DFT code, r²SCAN+U single point with density of states, 2 runs (14 atoms, 100 k-points, 968-point k-mesh for the density of states, spin-polarised): 75 s to 2.8 min each on 16 vCPUs.", "Of these, the runs added for the analysis of the shells (methods run: r²SCAN+U) used 20 vCPU-minutes.", "Of these, the runs added for the analysis of the band edges (methods run: r²SCAN+U) used 44 vCPU-minutes.", "A calculation may also rest on runs that weren't added for it."]}}